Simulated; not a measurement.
{"formula": "Ca2RhNbO6", "space_group": "P2_1/c", "property": "surface energy and band edges", "of": {"face": "(0 1 0)", "termination": "half a plane of O, with half a plane of O at 0.51 Å, Ca at 1.32 Å, O at 1.47 Å, RhNb at 1.62 Å, O at 1.78 Å, Ca at 1.92 Å, 2 O at 2.76 Å, 2 O at 3.27 Å and Ca at 4.11 Å beneath it as cut"}, "method": {"name": "r²SCAN on a slab, with HSE06 for the band edges that are marked so", "program": "dft", "known_error": "In our tests on ten faces, ionisation energies were on average 0.4 eV off in HSE06 and 0.8 in r²SCAN, and up to 1.1 and 1.7 too low (MgO), and seven faces' affinities 0.3 and 0.4 eV off on average, and up to 0.9 and 1.2; the surface energy is untested."}, "notes": ["The band edges are the crystal's own, and leave out the face's states in the gap.", "The cut isn't flat, but goes round some atoms.", "The cut breaks 19.1 Ca–O (2.36 to 2.76 Å) and 9.5 Rh–O (2.04 Å) bonds per nm², for the two new faces together.", "The slab is bare and stoichiometric. A learned potential (PET-OMat) chose its cut and starting positions, from which r²SCAN relaxed it, with its middle held. A reconstruction may have been missed.", "The remaining notes are on the crystal's structure and ground state.", "In our tests on compounds of Rh, Ir, Pd, Pt or Au with oxygen or a halogen, the gap in r²SCAN was typically 30 to 50% narrower than HSE06's, which may itself be too wide."], "caution": "Some of these results are doubtful; see the notes after them.", "values": {"surface_energy_J_per_m2": 1.8, "ionisation_energy_eV": 6.19, "electron_affinity_eV": 4.82, "ionisation_energy_hse06_eV": 7.02, "electron_affinity_hse06_eV": 4.34, "gap_at_face_eV": 0.45, "filled_surface_states_above_valence_top_eV": 0.33, "empty_surface_states_below_conduction_bottom_eV": 0.59, "tensile_surface_stress_averaged_over_directions_N_per_m": -1.0, "outer_atoms_move_out_from_slab_middle_A": {"O": -0.07}}, "structure": {"cell": {"a": 5.419, "b": 5.578, "c": 9.404, "beta": 124.6}, "sites": [["Ca", "4e", 0.2341, 0.0534, 0.7476], ["Rh", "2a", 0, 0, 0], ["Nb", "2d", 0.5, 0, 0.5], ["O", "4e", 0.1598, 0.2, 0.455], ["O", "4e", 0.2523, 0.7093, 0.4504], ["O", "4e", 0.3456, 0.0276, 0.253]], "relaxed_in": "r²SCAN", "starting_structure": "a calculated one from the Alexandria database", "slab": {"atoms": 60, "thickness_A": 16.7, "surface_cell": {"a": 5.42, "b": 7.74, "gamma": 90.6}}}, "ground_state": {"method": "r²SCAN", "program": "dft", "energy_above_hull_meV_per_atom": 0, "magnetic_order": "none"}, "notes_on_the_results": {"notes": ["The surface stress isn't converged with thickness: a thinner slab gives -1.8 N/m.", "Another cut of this face gives 1.6 J/m²."]}, "run_times": {"this_property": ["The learned potential PET-OMat, first guess at the structure, which DFT may not use (20 atoms): 10 s on 4 vCPUs (AMD EPYC).", "The learned potential PET-OMat, screening and relaxations of candidate slabs, 4 runs (at most 128 atoms): from 73 s (1 face) to 13 min (14 faces) on 16 vCPUs, summing to 18 min.", "r²SCAN single point, 13 runs: from 9 s (20 atoms, 180 k-points) to 68 s (60 atoms, 24 k-points, cell with vacuum) on 16 vCPUs (AMD EPYC), summing to 6.9 min.", "r²SCAN single point, 4 runs: from 16 s (20 atoms, 4×4×4 k-mesh) to 41 s (40 atoms, 9 k-points, cell with vacuum) on 4 vCPUs (AMD EPYC), summing to 2.2 min.", "r²SCAN relaxation in a fixed cell, 8 runs (cell with vacuum): from 25 s (40 atoms, 9 k-points, 6 steps) to 61 s (60 atoms, 20 k-points, 6 steps) on 16 vCPUs, summing to 5.5 min.", "r²SCAN single point with band energies, 4 runs (60 atoms, cell with vacuum): from 82 s (24 k-points, bands at 22 k-points) to 2.0 min (36 k-points, bands at 38 k-points) on 16 vCPUs (AMD EPYC), summing to 6.3 min.", "r²SCAN single point with band energies, 2 runs (20 atoms, bands at 1 k-point): 10 s (36 k-points) and 15 s (64 k-points) on 4 vCPUs (AMD EPYC).", "HSE06 single point with band energies (20 atoms, 64 k-points, bands at 6 k-points): 39 s on 16 vCPUs (AMD EPYC).", "HSE06 single point, 4 runs (40 atoms, 9 k-points, cell with vacuum): 45 to 86 s each on 16 vCPUs (AMD EPYC), summing to 4.6 min.", "Together these used 11 vCPU-hours.", "These runs were for 4 cuts of its faces together."]}}